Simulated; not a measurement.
{"series": "Adatoms on Ta(110) with Cu in a quarter of its top layer", "what_changes": "the adatom", "about": "These values are gathered from the members' own records, and the series may have further members that aren't given here. A pair of members is compared in the methods that have both. The methods disagree on it if two put it in opposite orders, each by more than any stated margin, and it's otherwise too close to tell if one is within that margin. Signs are counted likewise. A percentage is null where the mean size is within the margin. Agreement between methods doesn't show that they're right.", "quantities": [{"quantity": "barrier for hopping, in the easiest direction, in eV", "methods_and_checks": ["Plane-wave PAW in the DFT code. Sites and paths were searched on a learned potential that was corrected to each member's first method, and were converged in every semilocal one, while any hybrid's values are single points. A barrier for hopping is the highest saddle on the lowest route that was found from the adatom's lowest site to a copy of it, less that site's energy. On flat faces, mostly of metals, r²SCAN+rVV10's barriers have a median error of 26% against 87 measurements, which misses our mark of 20%. No strained, capped, alloyed or partly covered metal was among them."], "members": [{"member": "Co", "note": "Its own record lists a doubt, and the adatom is only metastable on the surface.", "r²SCAN+rVV10": 0.821, "PBEsol": 0.861, "RPBE": 0.75}, {"member": "Cu", "r²SCAN+rVV10": 0.53, "PBEsol": 0.53, "RPBE": 0.364}, {"member": "Mo", "r²SCAN+rVV10": 1.323, "PBEsol": 1.313, "RPBE": 1.164}, {"member": "Ru", "r²SCAN+rVV10": 1.094, "PBEsol": 1.078, "RPBE": 0.939}, {"member": "W", "r²SCAN+rVV10": 1.485, "PBEsol": 1.439, "RPBE": 1.268}], "agreement": {"margin": 0.02, "all methods": {"on_each_member's_sign": {"agree": 5, "disagree": 0}, "on_each_pair's_order": {"agree": 10, "disagree": 0}}, "PBEsol against r²SCAN+rVV10": {"on_each_member's_sign": {"agree": 5, "disagree": 0}, "on_each_pair's_order": {"agree": 10, "disagree": 0}, "mean_difference": -0.0064, "mean_absolute_difference_as_percent_of_the_mean_size": 2.1, "mean_absolute_difference_in_changes_between_members_as_percent_of_their_mean_size": 7.8}, "RPBE against r²SCAN+rVV10": {"on_each_member's_sign": {"agree": 5, "disagree": 0}, "on_each_pair's_order": {"agree": 10, "disagree": 0}, "mean_difference": -0.154, "mean_absolute_difference_as_percent_of_the_mean_size": 14.6, "mean_absolute_difference_in_changes_between_members_as_percent_of_their_mean_size": 12.6}}}, {"quantity": "barrier for exchange with a surface atom, in eV", "methods_and_checks": ["Plane-wave PAW in the DFT code. Sites and paths were searched on a learned potential that was corrected to each member's first method, and were converged in every semilocal one, while any hybrid's values are single points. In an exchange the adatom takes a surface atom's place, and that atom becomes the adatom. On flat faces, mostly of metals, r²SCAN+rVV10's barriers have a median error of 26% against 87 measurements, which misses our mark of 20%. No strained, capped, alloyed or partly covered metal was among them."], "members": [{"member": "Co", "note": "Its own record lists a doubt, and the adatom is only metastable on the surface.", "r²SCAN+rVV10": 0.637, "RPBE": 0.622}, {"member": "Mo", "r²SCAN+rVV10": 0.584, "PBEsol": 0.575, "RPBE": 0.631}, {"member": "Ru", "r²SCAN+rVV10": 0.593, "PBEsol": 0.596, "RPBE": 0.827}, {"member": "W", "r²SCAN+rVV10": 0.412, "PBEsol": 0.439, "RPBE": 0.497}], "agreement": {"margin": 0.02, "all methods": {"on_each_member's_sign": {"agree": 4, "disagree": 0}, "on_each_pair's_order": {"agree": 3, "disagree": 1, "too_close_to_tell": 2}}, "RPBE against r²SCAN+rVV10": {"on_each_member's_sign": {"agree": 4, "disagree": 0}, "on_each_pair's_order": {"agree": 3, "disagree": 1, "too_close_to_tell": 2}, "mean_difference": 0.0878, "mean_absolute_difference_as_percent_of_the_mean_size": 17.1, "mean_absolute_difference_in_changes_between_members_as_percent_of_their_mean_size": 114.8}, "PBEsol against r²SCAN+rVV10": {"on_each_member's_sign": {"agree": 3, "disagree": 0}, "on_each_pair's_order": {"agree": 2, "disagree": 0, "too_close_to_tell": 1}, "mean_difference": 0.007, "mean_absolute_difference_as_percent_of_the_mean_size": 2.5, "mean_absolute_difference_in_changes_between_members_as_percent_of_their_mean_size": 19.9}}}, {"quantity": "adsorption energy, in eV", "methods_and_checks": ["Plane-wave PAW in the DFT code. Sites and paths were searched on a learned potential that was corrected to each member's first method, and were converged in every semilocal one, while any hybrid's values are single points. An adsorption energy is from the clean slab and the free atom, and is negative where the atom binds. Against 26 measured adsorption energies of metal atoms, nearly all on metals, r²SCAN+rVV10's median error is 26% (0.53 eV; always guessing the measured median gives 15%), and it binds too strongly in 21. That misses our mark of 10%."], "members": [{"member": "Co", "note": "Its own record lists a doubt, and the adatom is only metastable on the surface.", "r²SCAN+rVV10": -4.46, "PBEsol": -5.297, "RPBE": -4.088}, {"member": "Cu", "r²SCAN+rVV10": -3.926, "PBEsol": -3.861, "RPBE": -3.041}, {"member": "Mo", "r²SCAN+rVV10": -4.715, "PBEsol": -5.712, "RPBE": -4.465}, {"member": "Ru", "r²SCAN+rVV10": -6.551, "PBEsol": -7.396, "RPBE": -6.007}, {"member": "W", "r²SCAN+rVV10": -6.26, "PBEsol": -7.029, "RPBE": -5.746}], "agreement": {"margin": 0.02, "all methods": {"on_each_member's_sign": {"agree": 5, "disagree": 0}, "on_each_pair's_order": {"agree": 10, "disagree": 0}}, "PBEsol against r²SCAN+rVV10": {"on_each_member's_sign": {"agree": 5, "disagree": 0}, "on_each_pair's_order": {"agree": 10, "disagree": 0}, "mean_difference": -0.677, "mean_absolute_difference_as_percent_of_the_mean_size": 13.6, "mean_absolute_difference_in_changes_between_members_as_percent_of_their_mean_size": 31.2}, "RPBE against r²SCAN+rVV10": {"on_each_member's_sign": {"agree": 5, "disagree": 0}, "on_each_pair's_order": {"agree": 10, "disagree": 0}, "mean_difference": 0.513, "mean_absolute_difference_as_percent_of_the_mean_size": 9.9, "mean_absolute_difference_in_changes_between_members_as_percent_of_their_mean_size": 20.5}}}]}